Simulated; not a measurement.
{"fragment": "Nb(CH3)3Cl", "formula": "NbC3H9Cl", "face": "NbSi₂(10-12)", "about": "Part of a network of reactions for the thermal atomic layer deposition of NbSi2 on itself. The slab was cut from the crystal at rev-vdW-DF2's lattice (a = 4.810, c = 6.607 Å), and is 7.6 Å thick, with its lowest 52% of atoms held and Si outermost. In rev-vdW-DF2 it had the lowest surface energy, by only 1 to 3%, of 24 endings of 6 low-index faces that aren't polar, each in its smallest cell, at chemical potentials midway between those of the film's equilibria with its two neighbouring solids. In rev-vdW-DF2's tests of this slab with Cl, CO and an adatom, a finer k-mesh than the energies' moved an energy of adsorption by up to 0.006 eV (0.5%), a wider cell (where the site was the same) by 0.01 eV (1.0%), and more held layers by 0.03 eV (2.5%), where the percentages are of those energies' mean size.", "method": "Plane-wave PAW DFT. rev-vdW-DF2 made the structures and vibrations, from starts that learned potentials proposed, and r²SCAN+rVV10, optB88-vdW and RPBE are single points on those structures. optB88-vdW is close kin to rev-vdW-DF2, so their agreement shows little, and RPBE has no dispersion, so it binds large fragments too weakly. A star marks what is adsorbed. Each fragment is alone in its cell on a clean face, where a film that grows is crowded and rough. Energies are electronic, with no zero-point energy unless they say so. The slab is Nb27Si60, with its lowest 45 atoms held, in a cell of 1.53 nm² by 25 Å, with a dipole correction. Its k-mesh is 2×2 shifted for structures and 3×3 shifted for energies, which are extrapolated from a Gaussian smearing of 0.2 eV. Each energy had a search for lower electronic states. rev-vdW-DF2's also tested for a magnet, and the other methods have spin only where it found one. Free molecules and solids were relaxed in rev-vdW-DF2 too, in cells and meshes of their own, and each method has one cutoff for them and the slab. Atoms count as bonded within 1.22 times the sum of their covalent radii plus 0.1 Å, and hollows of different stacking aren't told apart. Wavenumbers are with the slab held still, so by the reduced mass the stretch of a bond to one of its atoms is too low, by up to about half where that atom is much the lighter.", "search": "The learned potential PET-MAD relaxed 112 starts, which were made by docking it at random sites. It then tried 96 changes to the lowest. Another learned potential relaxed 144 more starts. DFT relaxed 5 of the proposed structures.", "known_errors": ["Against 9 binding energies of H, O and small molecules on Ru, Rh and Ir, derived from measurements, the mean absolute error was 0.33 eV (29% of the mean size) in rev-vdW-DF2, 0.49 (43%) in r²SCAN+rVV10, 0.33 (29%) in optB88-vdW and 0.29 (25%) in RPBE. In rev-vdW-DF2, all of them were too strong. RPBE's error is mostly that of NH₃ and two alkanes, which it binds too weakly or not at all. In rev-vdW-DF2, 7 differences between them of over 0.2 eV (0.61 on average) were 25% off, and 100% had the right sign. So rev-vdW-DF2 missed our pass mark (0.2 eV and 25%, with differences under 50% off and 85% right in sign). Trends between faces are barely tested. No measured case had a halogen, a precursor or a large ligand, or was on Mo or a compound.", "In all 26 whole reactions that were checked against tabulated enthalpies (of metal halides, carbonyls and RuO₄), all four methods put the way from the gaseous precursor to the film too far uphill, by a mean 1.6 to 1.9 eV a molecule (47% to 57% of the mean size). Their spread doesn't show this error, and how it's shared among the steps is unknown.", "A random 75 early fragments were searched again, about three times as hard and from another seed. In rev-vdW-DF2 that found a state over 0.1 eV lower (3% of a mean formation energy) in 6 of them, by at most 0.8 eV. The larger ones among them had had about 50 to 65 starts on PET-MAD, where later ones have 112."], "first_starts_that_became_something_else_on_PET-MAD": {"Nb(CH3)2Cl* + CH3*": 46, "Nb(CH3)3* + Cl*": 1, "Nb(CH3)2* + CH3* + Cl*": 1, "Nb(CH3)Cl* + 2 CH3*": 1}, "formation_energy_eV": {"reaction": "Nb(solid) + 3 CH4(g) + HCl(g) → Nb(CH3)3Cl* + 2 H2(g)", "rev-vdW-DF2": 0.39, "r²SCAN+rVV10": 0.2, "optB88-vdW": 0.45, "RPBE": 1.96, "range": "1.76 eV, 235% of their mean size (0.25 eV without RPBE)", "signs": "agree"}, "in_rev-vdW-DF2": {"bonded": "Nb to 2 Nb and 5 Si; C to 1 Nb and 1 Si; H to 1 Nb (×2); C to 1 Nb; Cl to 1 Si", "bonds_to_the_slab_Å": {"Nb1–Si(s)": [2.65, 2.67, 2.74, 2.85, 3.0], "Nb1–Nb(s)": [3.05, 3.38], "C6–Si(s)": [1.96], "C6–Nb(s)": [2.58], "H8–Nb(s)": [2.16], "C10–Nb(s)": [2.54], "H13–Nb(s)": [2.11], "Cl14–Si(s)": [2.24]}, "own_bonds_Å": {"Nb1–C2": 2.27, "Nb1–C6": 2.56, "Nb1–H9": 2.16, "Nb1–C10": 2.29, "C10–H13": 1.15, "Nb1–Cl14": 2.74}, "bader_charge_e": -0.87, "bader_charges_e": {"Nb1": 1.38, "C2": -0.42, "C6": -0.83, "C10": -0.48, "Cl14": -0.67}, "work_function_eV": {"clean": 4.98, "with_it": 4.57}, "d_band_centre_of_the_bonded_atoms_when_clean_eV": 0.64, "largest_move_of_a_slab_atom_Å": 0.29, "poses_and_their_eV_above_it_on_the_structures_mesh": [["Nb to 2 Nb and 5 Si; C to 1 Nb and 1 Si; H to 1 Nb (×2); C to 1 Nb; Cl to 1 Si", 0.0], ["Nb to 3 Nb and 3 Si; C to 1 Si; C to 1 Nb; H to 1 Nb; Cl to 1 Nb", 0.04], ["Nb to 2 Nb and 3 Si; C to 1 Nb; H to 1 Nb; C to 1 Si; Cl to 1 Nb", 0.28]], "structure_Å": "Nb1 0.00 0.00 1.05; C2 1.12 0.28 3.01; H3 1.95 -0.45 2.98; H4 0.46 0.00 3.84; H5 1.55 1.27 3.22; C6 -0.66 2.44 1.45; H7 -1.48 2.94 2.00; H8 0.09 3.29 1.29; H9 -0.16 1.80 2.22; C10 -2.11 -0.38 1.88; H11 -2.33 0.53 2.46; H12 -2.02 -1.23 2.56; H13 -3.13 -0.56 1.39; Cl14 0.14 -2.53 2.10; Si(s) -0.07 0.24 -1.58; Nb(s) -2.45 -0.72 -0.61; Nb(s) 0.69 2.79 -0.72; Si(s) 1.71 -1.32 -0.64; Si(s) -0.67 -2.56 0.01; Si(s) 2.54 1.16 -0.04; Si(s) -1.70 1.74 -0.06"}, "doubts": ["Some of these results are doubtful; see the notes after them."], "notes_on_the_results": {"doubts": ["In DFT 2 of its 5 starts didn't stay whole, and the lowest of those became Nb(CH3)2Cl* + CH3*, so this minimum may be a high and short-lived one, whose energy is no guide to how strongly the face binds it."]}, "run_times": ["a search for a fragment's poses with the learned potential PET-MAD (101 atoms): 747 s on 16 vCPUs (AMD EPYC).", "relaxations with a learned potential, and not DFT (101 atoms): 31 s on one shared H100.", "rev-vdW-DF2 relaxation of a slab, 6 runs (87 to 101 atoms): 33 to 393 s each on 16 vCPUs (AMD EPYC, Intel Xeon).", "rev-vdW-DF2 single point on a slab, with a search for lower electronic states, 4 runs (87 to 101 atoms): 16 to 210 s each on 16 vCPUs (AMD EPYC).", "r²SCAN+rVV10 single point on a slab, with a search for lower electronic states, 2 runs (87 to 101 atoms): 89 to 132 s each on 16 vCPUs (AMD EPYC).", "optB88-vdW single point on a slab, with a search for lower electronic states, 2 runs (87 to 101 atoms): 44 to 48 s each on 16 vCPUs (AMD EPYC).", "RPBE single point on a slab, with a search for lower electronic states, 2 runs (87 to 101 atoms): 24 to 188 s each on 16 vCPUs (AMD EPYC, Intel Xeon).", "rev-vdW-DF2 force constants of an adsorbate by finite differences in the DFT code, 3 runs (101 atoms): 340 to 1,716 s each on 16 vCPUs (AMD EPYC, Intel Xeon)."]}